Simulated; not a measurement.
{"formula": "Sc2IrAuC", "space_group": "P4/mmm", "property": "band gap", "method": {"name": "HSE06, without phonons or spin–orbit coupling", "program": "dft", "known_error": "In our tests HSE06 closed several narrow gaps, of up to 0.3 eV, and an optical one of 0.75 eV. A zero can also be false where the real crystal has a lower symmetry."}, "structure": {"cell": {"a": 4.611, "c": 3.827}, "sites": [["Sc", "2e", 0, 0.5, 0.5], ["Ir", "1a", 0, 0, 0], ["Au", "1c", 0.5, 0.5, 0], ["C", "1b", 0, 0, 0.5]], "relaxed_in": "r²SCAN", "starting_structure": "a calculated one from the Alexandria database"}, "values": {"band_gap_eV": 0.0, "band_gap_with_spin_orbit_eV": null}, "ground_state": {"method": "r²SCAN", "program": "dft", "energy_above_hull_meV_per_atom": 82, "band_gap_eV": 0.0, "band_gap_with_spin_orbit_eV": 0.0, "magnetic_order": "none"}, "notes_on_the_results": {"notes": ["HSE06 with spin–orbit coupling wasn't run, since so plain a metal would have no gap with it either."]}, "run_times": {"this_property": ["HSE06 single point with band energies (5 atoms, 224 k-points, bands at 4 k-points): 12 s on 16 vCPUs (AMD EPYC)."]}}